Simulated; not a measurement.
{"formula": "BiCuGe2S6", "space_group": "C2/c", "property": "electric field gradients and quadrupole couplings", "method": {"name": "r²SCAN", "program": "dft", "known_error": "In our tests on 74 crystals, 83 quadrupole couplings of various elements lay typically 10% from the measured ones, and within 25% four times in five, though small ones can be far off."}, "notes": ["The gradients are for atoms at rest. Vzz is the tensor's principal value of largest size. A coupling is the size of eQVzz/h, for the isotope's tabulated quadrupole moment Q (Stone, IAEA, INDC(NDS)-0833, 2021, and for Bi arXiv:2503.19488). A site's number counts its element's sites in the structure's order. The gradients are calculated with harder PAW data than usual, which can change the gradients at elements other than Bi by about a tenth.", "Spin–orbit coupling is left out, which can move the gradients at and beside Bi. In our tests it moved some heavy elements' by next to nothing, and Bi's in Bi₂Se₃ by over half.", "The remaining notes are on the crystal's structure and ground state.", "r²SCAN puts Cu's and Ag's filled d levels too high, so such a compound's gap is typically 0.6 to 1.1 eV too narrow, and can close.", "With spin–orbit coupling a gap in r²SCAN is usually too narrow, so it needn't be nearer the real one than the gap without."], "caution": "Some of these results are doubtful; see the notes after them.", "values": {"sites": {"Bi": {"Vzz_1e21_V_per_m2": -4.94, "asymmetry": 0.89, "Vzz_axis": "at 39° to its shortest bond (to S)", "isotope": "209Bi", "quadrupole_coupling_size_MHz": 50.4, "highest_NQR_line_MHz": 7.85}, "Cu": {"Vzz_1e21_V_per_m2": -5.21, "asymmetry": 0.15, "isotope": "63Cu", "quadrupole_coupling_size_MHz": 27.7, "highest_NQR_line_MHz": 13.9}, "Ge": {"Vzz_1e21_V_per_m2": -2.04, "asymmetry": 0.62, "isotope": "73Ge", "quadrupole_coupling_size_MHz": 9.66, "highest_NQR_line_MHz": 1.56}, "S1": {"Vzz_1e21_V_per_m2": 12.3, "asymmetry": 0.55, "isotope": "33S", "quadrupole_coupling_size_MHz": 20.6, "highest_NQR_line_MHz": 10.8}, "S2": {"Vzz_1e21_V_per_m2": 13.8, "asymmetry": 0.66, "isotope": "33S", "quadrupole_coupling_size_MHz": 23.2, "highest_NQR_line_MHz": 12.4}, "S3": {"Vzz_1e21_V_per_m2": -18.4, "asymmetry": 0.65, "isotope": "33S", "quadrupole_coupling_size_MHz": 30.8, "highest_NQR_line_MHz": 16.5}}}, "structure": {"cell": {"a": 12.609, "b": 11.704, "c": 6.63, "beta": 109.69}, "sites": [["Bi", "4e", 0, 0.1293, 0.25], ["Cu", "4e", 0, 0.7657, 0.25], ["Ge", "8f", 0.1943, 0.4259, 0.2257], ["S", "8f", 0.1176, 0.0751, 0.6779], ["S", "8f", 0.1312, 0.2587, 0.073], ["S", "8f", 0.1298, 0.4259, 0.5034]], "relaxed_in": "r²SCAN", "starting_structure": "a calculated one from the Alexandria database"}, "ground_state": {"method": "r²SCAN", "program": "dft", "energy_above_hull_meV_per_atom": 100, "magnetic_order": "none"}, "notes_on_the_results": {"notes": ["By Löwdin's projections, Bi's p orbital along the axis of Vzz holds 0.70 electrons, and the two across it 0.70 each on average. These counts move charge from anions to cations, so they compare only between sites with like neighbours, and to about 0.03 electron. In our tests an imbalance of under 0.2 electron followed the gradient poorly.", "Where the asymmetry is near 1, Vzz's sign and axis say little."]}, "run_times": {"this_property": ["r²SCAN single point with electric field gradients (20 atoms, 90 k-points, 800 eV cutoff): 27 s on 16 vCPUs (AMD EPYC).", "r²SCAN single point (20 atoms, 90 k-points): 17 s on 16 vCPUs (AMD EPYC).", "Together these used 12 vCPU-minutes."]}}